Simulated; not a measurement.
{"formula": "LaCo3SiB", "space_group": "P6/mmm", "property": "magnetic ground state among collinear orders", "method": {"name": "r²SCAN", "program": "dft", "known_error": "On metals of V to Ni other than oxides and halides in our tests, it told rightly whether a magnet has a net moment or is an antiferromagnet in 82 of 96, made strong magnets' net moments 14% too large on average, and gave moments to 13 of 22 that have no magnetic order. Its competing phases and elements may have used any of our builds. Put on one zero, their energies agreed within 0.13 meV per atom in nine of ten, but about one magnetic run in fifty ended in another state."}, "notes": ["The moments are spins alone, and a site's is that within a sphere whose radius is about 0.4 of its atom's shortest bond.", "A label such as La2 counts that element's sites, in the structure's order.", "r²SCAN puts the magnetic metals Cr, Fe and Co too low in energy beside many of their compounds, so one that has been made can seem unstable, most of all where that element is among its competing phases.", "Plain r²SCAN's moments in the antiferromagnetic metals that we tested were about right where the measured ones are large, but 1 to 2 μB too high where those are about 2 μB or less. Plain r²SCAN also gives moments, small or large, to many metals that have no magnetic order."], "caution": "Some of these results are doubtful; see the notes after them.", "values": {"magnetic_order": "antiferromagnetic", "kind_of_order_is_decided_in_this_method": true, "net_moment_μB_per_formula_unit": 0.0, "site_moments_μB": {"La2": [0.08, -0.08], "Co": [0.31, -0.31], "B": [0.04, -0.04]}, "list_of_orders": [{"order": "the ground state's order (spins opposed in all of the Co–Co pairs at 3.62 Å)", "energy_meV_per_magnetic_atom": -4.6}, {"order": "no moments", "energy_meV_per_magnetic_atom": 0}]}, "structure": {"cell": {"a": 5.25, "c": 6.378}, "sites": [["La", "1a", 0, 0, 0], ["La", "1b", 0, 0, 0.5], ["Co", "6i", 0.5, 0, 0.2837], ["Si", "2c", "1/3", "2/3", 0], ["B", "2d", "1/3", "2/3", 0.5]], "relaxed_in": "r²SCAN", "starting_structure": "a calculated one, made by putting other elements into a structure from the Materials Project or the Crystallography Open Database and relaxing it with the learned potential PET-OMat"}, "ground_state": {"method": "r²SCAN", "program": "dft", "energy_above_hull_meV_per_atom": 55}, "notes_on_the_results": {"notes": ["By their coarse meshes of k-points, the list's energies can be several meV off.", "Spins are parallel out to 2.76 Å, and opposed in all of the Co–Co pairs at 3.62 Å and in none at 3.81 Å. The spins form (001) layers 2.8 to 3.6 Å apart, two up and two down. DFT often gives a metal weak moments that the real one lacks, so this one's may not be real.", "This is the lowest state found from 11 collinear starts. The list's distances and energies, per Co, are from rougher runs with fewer k-points, on the structure relaxed from parallel spins. With the full k-points, and relaxed only where that promised a gain, this state lies 7.2 meV per Co below the state without moments. Relaxing this order promised next to no gain, so its structure is the one to which the parallel start relaxed."]}}